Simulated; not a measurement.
{"material": "amorphous Zr₀.₇Tb₀.₃O₁.₁₃N₀.₄₈ on GaN", "family": "amorphous insulators on GaN and silicon carbide", "design": {"channel": "GaN", "host": "Zr", "guest": "Tb", "share": 0.3, "nitrogen": 0.3}, "what": "one periodic stack of partly crystallised Zr₀.₇Tb₀.₃O₁.₁₃N₀.₄₈ and GaN(0001), with two interfaces", "formula": "Ga120Tb12Zr28H18N142O50", "method": "Quenched from the melt with the learned potential PET-MAD, and partly relaxed in r²SCAN (our DFT code) with the channel's inner planes held. The barriers use this stack's line-up, HSE06 edges for the channel, and dielectric-dependent PBE0 edges for the vibrating glass. The channel is two mirrored halves, whose backs are capped with hydrogen and face each other across a gap.", "check_against_measurements": {"summary": "Barriers for holes were compared with 18 photoemission values from three groups, mostly of simple oxides on GaN. A change of insulator within one group's values was 0.63 eV off, against 1.03 eV for predicting no change, but among the metal oxides alone it was hardly better than predicting no change. Barriers for electrons failed the same check (1.6 eV off, no better than no change), and oxynitrides, the interface's own dipole and the other properties are unchecked.", "properties": {"barrier for holes": {"bar": "missed, with an error in a change of 0.63 eV, where 0.5 was allowed and predicting no change gives 1.03", "least_change_taken_as_resolved": "0.65 eV"}}, "failed": {"barrier for electrons": "an error in a change of 1.63 eV, against a bar of 0.50 and 1.60 for predicting no change"}}, "known_limit": "Against 12 measured cases on GaN and SiC, ten of this method's conduction edges were within about 0.8 eV, as often high as low. MgO's was about 3 eV too low, and that of an oxide of Al and Ti 1.5 eV too high. So a change in the barrier for electrons between insulators was no better than predicting none. Where our DFT code holds a lanthanide's 4f shell in the core, it uses pslibrary's PAW files with an added f projector. That projector was set by agreement with VASP, so a repeat in VASP isn't wholly independent.", "caveats": ["The learned potential treated Tb as Y. DFT has Tb with its 4f shell in the core, so the edges leave out any 4f levels.", "By our own rule, a cell is partly crystallised if its cations' strongest Bragg peak is over half a perfect crystal's. Glassy ones have 0.15 to 0.4 of it, and some lie between.", "The hybrid's gaps of these glasses can miss those of real films by about 2 eV either way. Silica's is 9.9 eV against a measured 8.9 (Afanas'ev and Stesmans, 2000), and MgO's barriers on GaN are 2.3 eV for holes and 0.1 for electrons, against a measured 1.2 and 2.8 (Supardan and colleagues, 2019)."], "against_photoemission": "This very pair wasn't compared. In the check's ZrO₂ on GaN, the insulator's conduction edge over the channel's valence edge is 0.32 eV below one group's measured value, and the barrier for holes is 0.75 eV above one group's measured value. Nitrogen moves the valence edge, and this design may miss by another amount.", "quench_ps": 13.8, "partly_crystallised": true, "strongest_bragg_peak_of_the_cations": 0.662, "barriers_ev": {"electrons": 1.281, "holes": -0.405}, "r2scan_gap_at_one_k_point_ev": 1.458, "largest_force_left_ev_angstrom": 0.146, "structure_from_learned_potential": {"lattice_angstrom": [[9.567, 5.524, 0.0], [-9.567, 5.524, 0.0], [0.0, 0.0, 44.924]], "sites_fractional": [["Ga", 0.9988, 0.5025, 0.625], ["Ga", 0.1661, 0.8332, 0.6237], ["Ga", 0.9963, 0.9984, 0.6289], ["Ga", 0.1687, 0.334, 0.6262], ["Ga", 0.3273, 0.6639, 0.623], ["Ga", 0.3363, 0.1729, 0.6215], ["Ga", 0.5013, 0.5075, 0.6236], ["Ga", 0.665, 0.8357, 0.623], ["Ga", 0.5005, 0.0028, 0.6249], ["Ga", 0.6679, 0.3327, 0.6242], ["Ga", 0.8308, 0.6638, 0.6214], ["Ga", 0.8365, 0.1712, 0.6233], ["N", 0.1638, 0.6674, 0.6095], ["N", 0.3332, 0.0018, 0.6104], ["N", 0.1622, 0.1636, 0.6113], ["N", 0.3311, 0.499, 0.6099], ["N", 0.4962, 0.8336, 0.6107], ["N", 0.5052, 0.3411, 0.6099], ["N", 0.6667, 0.67, 0.609], ["N", 0.8343, 0.001, 0.6105], ["N", 0.6664, 0.1667, 0.6095], ["N", 0.8325, 0.4983, 0.6093], ["N", 0.9994, 0.8353, 0.6114], ["N", 0.0057, 0.3398, 0.6106], ["Ga", 0.1658, 0.6664, 0.5663], ["Ga", 0.3337, 0.9999, 0.5666], ["Ga", 0.1647, 0.1659, 0.5673], ["Ga", 0.3324, 0.4991, 0.5665], ["Ga", 0.4996, 0.8337, 0.5667], ["Ga", 0.5017, 0.335, 0.5664], ["Ga", 0.6662, 0.6669, 0.5659], ["Ga", 0.8343, 0.0002, 0.567], ["Ga", 0.6666, 0.1666, 0.5665], ["Ga", 0.8334, 0.4992, 0.5662], ["Ga", 0.0004, 0.8349, 0.5671], ["Ga", 0.0015, 0.3348, 0.567], ["N", 0.0, 0.5, 0.5525], ["N", 0.1667, 0.8333, 0.5525], ["N", 0.0, 0.0, 0.5525], ["N", 0.1667, 0.3333, 0.5525], ["N", 0.3333, 0.6667, 0.5525], ["N", 0.3333, 0.1667, 0.5525], ["N", 0.5, 0.5, 0.5525], ["N", 0.6667, 0.8333, 0.5525], ["N", 0.5, 0.0, 0.5525], ["N", 0.6667, 0.3333, 0.5525], ["N", 0.8333, 0.6667, 0.5525], ["N", 0.8333, 0.1667, 0.5525], ["Ga", 0.0, 0.5, 0.5089], ["Ga", 0.1667, 0.8333, 0.5089], ["Ga", 0.0, 0.0, 0.5089], ["Ga", 0.1667, 0.3333, 0.5089], ["Ga", 0.3333, 0.6667, 0.5089], ["Ga", 0.3333, 0.1667, 0.5089], ["Ga", 0.5, 0.5, 0.5089], ["Ga", 0.6667, 0.8333, 0.5089], ["Ga", 0.5, 0.0, 0.5089], ["Ga", 0.6667, 0.3333, 0.5089], ["Ga", 0.8333, 0.6667, 0.5089], ["Ga", 0.8333, 0.1667, 0.5089], ["N", 0.1667, 0.6667, 0.4947], ["N", 0.3333, 1.0, 0.4947], ["N", 0.1667, 0.1667, 0.4947], ["N", 0.3333, 0.5, 0.4947], ["N", 0.5, 0.8333, 0.4947], ["N", 0.5, 0.3333, 0.4947], ["N", 0.6667, 0.6667, 0.4947], ["N", 0.8333, 1.0, 0.4947], ["N", 0.6667, 0.1667, 0.4947], ["N", 0.8333, 0.5, 0.4947], ["N", 0.0, 0.8333, 0.4947], ["N", 1.0, 0.3333, 0.4947], ["Ga", 0.1667, 0.6667, 0.4511], ["Ga", 0.3333, 1.0, 0.4511], ["Ga", 0.1667, 0.1667, 0.4511], ["Ga", 0.3333, 0.5, 0.4511], ["Ga", 0.5, 0.8333, 0.4511], ["Ga", 0.5, 0.3333, 0.4511], ["Ga", 0.6667, 0.6667, 0.4511], ["Ga", 0.8333, 1.0, 0.4511], ["Ga", 0.6667, 0.1667, 0.4511], ["Ga", 0.8333, 0.5, 0.4511], ["Ga", 0.0, 0.8333, 0.4511], ["Ga", 1.0, 0.3333, 0.4511], ["N", 0.0, 0.5, 0.4369], ["N", 0.1667, 0.8333, 0.4369], ["N", 0.0, 0.0, 0.4369], ["N", 0.1667, 0.3333, 0.4369], ["N", 0.3333, 0.6667, 0.4369], ["N", 0.3333, 0.1667, 0.4369], ["N", 0.5, 0.5, 0.4369], ["N", 0.6667, 0.8333, 0.4369], ["N", 0.5, 0.0, 0.4369], ["N", 0.6667, 0.3333, 0.4369], ["N", 0.8333, 0.6667, 0.4369], ["N", 0.8333, 0.1667, 0.4369], ["Ga", 0.0, 0.5, 0.3933], ["Ga", 0.1667, 0.8333, 0.3933], ["Ga", 0.0, 0.0, 0.3933], ["Ga", 0.1667, 0.3333, 0.3933], ["Ga", 0.3333, 0.6667, 0.3933], ["Ga", 0.3333, 0.1667, 0.3933], ["Ga", 0.5, 0.5, 0.3933], ["Ga", 0.6667, 0.8333, 0.3933], ["Ga", 0.5, 0.0, 0.3933], ["Ga", 0.6667, 0.3333, 0.3933], ["Ga", 0.8333, 0.6667, 0.3933], ["Ga", 0.8333, 0.1667, 0.3933], ["N", 0.1667, 0.6667, 0.3791], ["N", 0.3333, 1.0, 0.3791], ["N", 0.1667, 0.1667, 0.3791], ["N", 0.3333, 0.5, 0.3791], ["N", 0.5, 0.8333, 0.3791], ["N", 0.5, 0.3333, 0.3791], ["N", 0.6667, 0.6667, 0.3791], ["N", 0.8333, 1.0, 0.3791], ["N", 0.6667, 0.1667, 0.3791], ["N", 0.8333, 0.5, 0.3791], ["N", 0.0, 0.8333, 0.3791], ["N", 1.0, 0.3333, 0.3791], ["H", 0.3333, 1.0, 0.3564], ["H", 0.1667, 0.1667, 0.3564], ["H", 0.3333, 0.5, 0.3564], ["H", 0.5, 0.8333, 0.3564], ["H", 0.6667, 0.6667, 0.3564], ["H", 0.6667, 0.1667, 0.3564], ["H", 0.8333, 0.5, 0.3564], ["H", 0.0, 0.8333, 0.3564], ["H", 1.0, 0.3333, 0.3564], ["Ga", 0.0019, 0.4984, 0.9984], ["Ga", 0.172, 0.8343, 0.9967], ["Ga", 0.0017, 0.9986, 0.009], ["Ga", 0.169, 0.3338, 0.0005], ["Ga", 0.3328, 0.6664, 0.0002], ["Ga", 0.3372, 0.1665, 0.9996], ["Ga", 0.5051, 0.5081, 0.9993], ["Ga", 0.6662, 0.832, 0.9968], ["Ga", 0.5004, 0.9993, 0.9996], ["Ga", 0.6683, 0.3336, 0.0088], ["Ga", 0.8334, 0.6659, 0.9975], ["Ga", 0.8372, 0.1643, 0.0028], ["N", 0.1652, 0.6659, 0.0138], ["N", 0.3355, 0.0005, 0.0141], ["N", 0.1694, 0.1678, 0.0149], ["N", 0.3342, 0.4994, 0.0143], ["N", 0.5012, 0.8333, 0.0138], ["N", 0.5019, 0.3374, 0.0144], ["N", 0.6697, 0.67, 0.014], ["N", 0.8319, 0.995, 0.0156], ["N", 0.6696, 0.166, 0.0152], ["N", 0.8372, 0.5005, 0.0144], ["N", 0.0043, 0.8319, 0.0138], ["N", 0.003, 0.3334, 0.0146], ["Ga", 0.1669, 0.667, 0.0572], ["Ga", 0.3331, 0.9991, 0.0573], ["Ga", 0.1687, 0.1688, 0.0589], ["Ga", 0.3339, 0.5007, 0.0578], ["Ga", 0.5004, 0.833, 0.0573], ["Ga", 0.4985, 0.3344, 0.0586], ["Ga", 0.6673, 0.6677, 0.0571], ["Ga", 0.8308, 0.998, 0.0591], ["Ga", 0.6662, 0.1646, 0.0592], ["Ga", 0.8362, 0.5024, 0.0584], ["Ga", 0.001, 0.8306, 0.0581], ["Ga", 0.0011, 0.3345, 0.058], ["N", 0.0, 0.5, 0.0721], ["N", 0.1667, 0.8333, 0.0721], ["N", 0.0, 0.0, 0.0721], ["N", 0.1667, 0.3333, 0.0721], ["N", 0.3333, 0.6667, 0.0721], ["N", 0.3333, 0.1667, 0.0721], ["N", 0.5, 0.5, 0.0721], ["N", 0.6667, 0.8333, 0.0721], ["N", 0.5, 0.0, 0.0721], ["N", 0.6667, 0.3333, 0.0721], ["N", 0.8333, 0.6667, 0.0721], ["N", 0.8333, 0.1667, 0.0721], ["Ga", 0.0, 0.5, 0.1156], ["Ga", 0.1667, 0.8333, 0.1156], ["Ga", 0.0, 0.0, 0.1156], ["Ga", 0.1667, 0.3333, 0.1156], ["Ga", 0.3333, 0.6667, 0.1156], ["Ga", 0.3333, 0.1667, 0.1156], ["Ga", 0.5, 0.5, 0.1156], ["Ga", 0.6667, 0.8333, 0.1156], ["Ga", 0.5, 0.0, 0.1156], ["Ga", 0.6667, 0.3333, 0.1156], ["Ga", 0.8333, 0.6667, 0.1156], ["Ga", 0.8333, 0.1667, 0.1156], ["N", 0.1667, 0.6667, 0.1299], ["N", 0.3333, 1.0, 0.1299], ["N", 0.1667, 0.1667, 0.1299], ["N", 0.3333, 0.5, 0.1299], ["N", 0.5, 0.8333, 0.1299], ["N", 0.5, 0.3333, 0.1299], ["N", 0.6667, 0.6667, 0.1299], ["N", 0.8333, 1.0, 0.1299], ["N", 0.6667, 0.1667, 0.1299], ["N", 0.8333, 0.5, 0.1299], ["N", 0.0, 0.8333, 0.1299], ["N", 1.0, 0.3333, 0.1299], ["Ga", 0.1667, 0.6667, 0.1734], ["Ga", 0.3333, 1.0, 0.1734], ["Ga", 0.1667, 0.1667, 0.1734], ["Ga", 0.3333, 0.5, 0.1734], ["Ga", 0.5, 0.8333, 0.1734], ["Ga", 0.5, 0.3333, 0.1734], ["Ga", 0.6667, 0.6667, 0.1734], ["Ga", 0.8333, 1.0, 0.1734], ["Ga", 0.6667, 0.1667, 0.1734], ["Ga", 0.8333, 0.5, 0.1734], ["Ga", 0.0, 0.8333, 0.1734], ["Ga", 1.0, 0.3333, 0.1734], ["N", 0.0, 0.5, 0.1877], ["N", 0.1667, 0.8333, 0.1877], ["N", 0.0, 0.0, 0.1877], ["N", 0.1667, 0.3333, 0.1877], ["N", 0.3333, 0.6667, 0.1877], ["N", 0.3333, 0.1667, 0.1877], ["N", 0.5, 0.5, 0.1877], ["N", 0.6667, 0.8333, 0.1877], ["N", 0.5, 0.0, 0.1877], ["N", 0.6667, 0.3333, 0.1877], ["N", 0.8333, 0.6667, 0.1877], ["N", 0.8333, 0.1667, 0.1877], ["Ga", 0.0, 0.5, 0.2313], ["Ga", 0.1667, 0.8333, 0.2313], ["Ga", 0.0, 0.0, 0.2313], ["Ga", 0.1667, 0.3333, 0.2313], ["Ga", 0.3333, 0.6667, 0.2313], ["Ga", 0.3333, 0.1667, 0.2313], ["Ga", 0.5, 0.5, 0.2313], ["Ga", 0.6667, 0.8333, 0.2313], ["Ga", 0.5, 0.0, 0.2313], ["Ga", 0.6667, 0.3333, 0.2313], ["Ga", 0.8333, 0.6667, 0.2313], ["Ga", 0.8333, 0.1667, 0.2313], ["N", 0.1667, 0.6667, 0.2455], ["N", 0.3333, 1.0, 0.2455], ["N", 0.1667, 0.1667, 0.2455], ["N", 0.3333, 0.5, 0.2455], ["N", 0.5, 0.8333, 0.2455], ["N", 0.5, 0.3333, 0.2455], ["N", 0.6667, 0.6667, 0.2455], ["N", 0.8333, 1.0, 0.2455], ["N", 0.6667, 0.1667, 0.2455], ["N", 0.8333, 0.5, 0.2455], ["N", 0.0, 0.8333, 0.2455], ["N", 1.0, 0.3333, 0.2455], ["H", 0.3333, 1.0, 0.2682], ["H", 0.1667, 0.1667, 0.2682], ["H", 0.3333, 0.5, 0.2682], ["H", 0.5, 0.8333, 0.2682], ["H", 0.6667, 0.6667, 0.2682], ["H", 0.6667, 0.1667, 0.2682], ["H", 0.8333, 0.5, 0.2682], ["H", 0.0, 0.8333, 0.2682], ["H", 1.0, 0.3333, 0.2682], ["Zr", 0.3433, 0.3447, 0.9368], ["Zr", 0.6109, 0.5854, 0.7492], ["O", 0.0076, 0.566, 0.721], ["O", 0.304, 0.649, 0.6644], ["Zr", 0.2716, 0.0232, 0.9276], ["O", 0.4833, 0.5264, 0.6647], ["O", 0.1874, 0.4739, 0.7781], ["O", 0.8417, 0.1612, 0.8454], ["Zr", 0.9889, 0.3066, 0.9358], ["Zr", 0.4704, 0.6873, 0.692], ["Zr", 0.4643, 0.2311, 0.8753], ["O", 0.6653, 0.2787, 0.782], ["Zr", 0.9185, 0.3359, 0.7488], ["Tb", 0.2702, 0.9263, 0.8163], ["Zr", 0.7992, 0.4607, 0.8087], ["N", 0.6661, 0.8477, 0.9548], ["N", 0.6171, 0.7205, 0.7774], ["O", 0.3056, 0.6886, 0.9028], ["Zr", 0.9928, 0.1738, 0.6898], ["O", 0.0699, 0.319, 0.7265], ["O", 0.3672, 0.2015, 0.6622], ["O", 0.9839, 0.5947, 0.9013], ["N", 0.0801, 0.9368, 0.9052], ["N", 0.5803, 0.8811, 0.901], ["Tb", 0.7396, 0.9454, 0.7567], ["O", 0.4555, 0.5409, 0.9004], ["N", 0.8344, 0.6602, 0.957], ["N", 0.3671, 0.7653, 0.7175], ["O", 0.8043, 0.6423, 0.6628], ["N", 0.0007, 0.4788, 0.9559], ["O", 0.4907, 0.521, 0.9582], ["O", 0.6174, 0.7206, 0.8441], ["Zr", 0.1759, 0.6893, 0.6941], ["O", 0.5068, 0.0231, 0.6662], ["O", 0.7869, 0.6008, 0.8396], ["O", 0.4018, 0.5153, 0.7212], ["N", 0.8519, 0.1877, 0.6645], ["N", 0.4349, 0.0565, 0.8985], ["O", 0.079, 0.3607, 0.8945], ["Zr", 0.8075, 0.7973, 0.6872], ["O", 0.9947, 0.5371, 0.6658], ["Zr", 0.1572, 0.0351, 0.7547], ["Tb", 0.4927, 0.7655, 0.8093], ["Tb", 0.8155, 0.7778, 0.8071], ["N", 0.1676, 0.1997, 0.7822], ["N", 0.9639, 0.952, 0.8466], ["O", 0.8256, 0.6616, 0.7201], ["Zr", 0.4095, 0.881, 0.8777], ["N", 0.4523, 0.3926, 0.7732], ["O", 0.7955, 0.2577, 0.916], ["Zr", 0.6757, 0.0341, 0.9334], ["Zr", 0.1355, 0.5911, 0.8048], ["O", 0.6944, 0.2892, 0.8388], ["N", 0.1737, 0.8623, 0.7315], ["Zr", 0.3763, 0.9002, 0.7494], ["O", 0.65, 0.8123, 0.6645], ["O", 0.7507, 0.9552, 0.8098], ["O", 0.3561, 0.1313, 0.8382], ["Zr", 0.6855, 0.1551, 0.6897], ["Zr", 0.3385, 0.2656, 0.81], ["Tb", 0.7437, 0.9351, 0.8637], ["Zr", 0.2507, 0.3674, 0.7532], ["O", 0.8602, 0.188, 0.7804], ["O", 0.6344, 0.409, 0.8935], ["O", 0.6934, 0.331, 0.6657], ["O", 0.7801, 0.7233, 0.8939], ["N", 0.1924, 0.8389, 0.9548], ["O", 0.1813, 0.8335, 0.6656], ["Zr", 0.626, 0.5722, 0.869], ["O", 0.5623, 0.3933, 0.7155], ["N", 0.0522, 0.7649, 0.7984], ["N", 0.3454, 0.0863, 0.7765], ["N", 0.9724, 0.9831, 0.6732], ["O", 0.1684, 0.2536, 0.8428], ["O", 0.1794, 0.314, 0.6679], ["Zr", 0.9787, 0.6863, 0.7564], ["O", 0.3246, 0.6594, 0.9588], ["N", 0.5189, 0.9547, 0.8378], ["O", 0.9376, 0.9264, 0.7659], ["Tb", 0.3121, 0.0255, 0.6904], ["N", 0.2972, 0.2239, 0.8984], ["Zr", 0.6743, 0.1135, 0.8121], ["O", 0.8547, 0.1441, 0.9624], ["Tb", 0.8036, 0.4892, 0.9297], ["O", 0.2926, 0.601, 0.8335], ["N", 0.3393, 0.1867, 0.9587], ["O", 0.8984, 0.0554, 0.9046], ["Tb", 0.8675, 0.8481, 0.9325], ["O", 0.4891, 0.0871, 0.7229], ["Tb", 0.9846, 0.1293, 0.8126], ["Zr", 0.8248, 0.4999, 0.6922], ["O", 0.5661, 0.9751, 0.7741], ["O", 0.2136, 0.8193, 0.8589], ["Tb", 0.2772, 0.456, 0.8669], ["O", 0.9763, 0.5012, 0.8359], ["N", 0.9537, 0.4976, 0.7769], ["O", 0.7698, 0.5874, 0.7766], ["O", 0.3056, 0.7759, 0.7878], ["Tb", 0.9958, 0.7605, 0.8682], ["Zr", 0.1554, 0.6639, 0.9331], ["Zr", 0.3815, 0.3489, 0.6907], ["O", 0.8035, 0.0981, 0.7189], ["Tb", 0.8781, 0.3424, 0.8702], ["O", 0.4571, 0.4076, 0.8462], ["Zr", 0.0752, 0.0926, 0.8809], ["Zr", 0.5139, 0.2516, 0.7521], ["N", 0.2559, 0.189, 0.722], ["Zr", 0.4854, 0.7012, 0.9297], ["O", 0.5339, 0.0295, 0.9598], ["O", 0.1674, 0.324, 0.9577], ["O", 0.7674, 0.3247, 0.7205], ["O", 0.6574, 0.7675, 0.7189]]}, "structure_after_r2scan": {"lattice_angstrom": [[9.567, 5.524, 0.0], [-9.567, 5.524, 0.0], [0.0, 0.0, 44.924]], "sites_fractional": [["Ga", 0.9975, 0.5014, 0.6257], ["Ga", 0.1649, 0.8316, 0.6238], ["Ga", 0.9946, 0.996, 0.6283], ["Ga", 0.1675, 0.3321, 0.6261], ["Ga", 0.3254, 0.6622, 0.6234], ["Ga", 0.3348, 0.1717, 0.6217], ["Ga", 0.5, 0.506, 0.6239], ["Ga", 0.6635, 0.8343, 0.6232], ["Ga", 0.4999, 0.0017, 0.6249], ["Ga", 0.6667, 0.3314, 0.6248], ["Ga", 0.8295, 0.6621, 0.622], ["Ga", 0.8351, 0.1704, 0.6231], ["N", 0.1624, 0.6659, 0.6096], ["N", 0.3323, 0.0009, 0.6104], ["N", 0.1613, 0.1621, 0.6109], ["N", 0.3302, 0.4981, 0.6099], ["N", 0.4946, 0.832, 0.6107], ["N", 0.5042, 0.3399, 0.6101], ["N", 0.6657, 0.6687, 0.6091], ["N", 0.8324, 0.9996, 0.6102], ["N", 0.6649, 0.1661, 0.6095], ["N", 0.8314, 0.497, 0.6096], ["N", 0.998, 0.8329, 0.6111], ["N", 0.0053, 0.3395, 0.6106], ["Ga", 0.1656, 0.6661, 0.5666], ["Ga", 0.3335, 0.9998, 0.5668], ["Ga", 0.1646, 0.1657, 0.5673], ["Ga", 0.3323, 0.499, 0.5668], ["Ga", 0.4993, 0.8335, 0.567], ["Ga", 0.5017, 0.3351, 0.5667], ["Ga", 0.6662, 0.6668, 0.5662], ["Ga", 0.834, 1.0, 0.5671], ["Ga", 0.6664, 0.1667, 0.5666], ["Ga", 0.8334, 0.499, 0.5666], ["Ga", 0.0001, 0.8345, 0.5673], ["Ga", 0.0017, 0.3351, 0.5672], ["N", 0.0, 0.5, 0.5525], ["N", 0.1667, 0.8333, 0.5525], ["N", 0.0, 0.0, 0.5525], ["N", 0.1667, 0.3333, 0.5525], ["N", 0.3333, 0.6667, 0.5525], ["N", 0.3333, 0.1667, 0.5525], ["N", 0.5, 0.5, 0.5525], ["N", 0.6667, 0.8333, 0.5525], ["N", 0.5, 0.0, 0.5525], ["N", 0.6667, 0.3333, 0.5525], ["N", 0.8333, 0.6667, 0.5525], ["N", 0.8333, 0.1667, 0.5525], ["Ga", 0.0, 0.5, 0.5089], ["Ga", 0.1667, 0.8333, 0.5089], ["Ga", 0.0, 0.0, 0.5089], ["Ga", 0.1667, 0.3333, 0.5089], ["Ga", 0.3333, 0.6667, 0.5089], ["Ga", 0.3333, 0.1667, 0.5089], ["Ga", 0.5, 0.5, 0.5089], ["Ga", 0.6667, 0.8333, 0.5089], ["Ga", 0.5, 0.0, 0.5089], ["Ga", 0.6667, 0.3333, 0.5089], ["Ga", 0.8333, 0.6667, 0.5089], ["Ga", 0.8333, 0.1667, 0.5089], ["N", 0.1667, 0.6667, 0.4947], ["N", 0.3333, 1.0, 0.4947], ["N", 0.1667, 0.1667, 0.4947], ["N", 0.3333, 0.5, 0.4947], ["N", 0.5, 0.8333, 0.4947], ["N", 0.5, 0.3333, 0.4947], ["N", 0.6667, 0.6667, 0.4947], ["N", 0.8333, 1.0, 0.4947], ["N", 0.6667, 0.1667, 0.4947], ["N", 0.8333, 0.5, 0.4947], ["N", 0.0, 0.8333, 0.4947], ["N", 1.0, 0.3333, 0.4947], ["Ga", 0.1667, 0.6667, 0.4511], ["Ga", 0.3333, 1.0, 0.4511], ["Ga", 0.1667, 0.1667, 0.4511], ["Ga", 0.3333, 0.5, 0.4511], ["Ga", 0.5, 0.8333, 0.4511], ["Ga", 0.5, 0.3333, 0.4511], ["Ga", 0.6667, 0.6667, 0.4511], ["Ga", 0.8333, 1.0, 0.4511], ["Ga", 0.6667, 0.1667, 0.4511], ["Ga", 0.8333, 0.5, 0.4511], ["Ga", 0.0, 0.8333, 0.4511], ["Ga", 1.0, 0.3333, 0.4511], ["N", 0.0, 0.5, 0.4369], ["N", 0.1667, 0.8333, 0.4369], ["N", 0.0, 0.0, 0.4369], ["N", 0.1667, 0.3333, 0.4369], ["N", 0.3333, 0.6667, 0.4369], ["N", 0.3333, 0.1667, 0.4369], ["N", 0.5, 0.5, 0.4369], ["N", 0.6667, 0.8333, 0.4369], ["N", 0.5, 0.0, 0.4369], ["N", 0.6667, 0.3333, 0.4369], ["N", 0.8333, 0.6667, 0.4369], ["N", 0.8333, 0.1667, 0.4369], ["Ga", 0.0, 0.5, 0.3933], ["Ga", 0.1667, 0.8333, 0.3933], ["Ga", 0.0, 0.0, 0.3933], ["Ga", 0.1667, 0.3333, 0.3933], ["Ga", 0.3333, 0.6667, 0.3933], ["Ga", 0.3333, 0.1667, 0.3933], ["Ga", 0.5, 0.5, 0.3933], ["Ga", 0.6667, 0.8333, 0.3933], ["Ga", 0.5, 0.0, 0.3933], ["Ga", 0.6667, 0.3333, 0.3933], ["Ga", 0.8333, 0.6667, 0.3933], ["Ga", 0.8333, 0.1667, 0.3933], ["N", 0.1667, 0.6667, 0.3791], ["N", 0.3333, 1.0, 0.3791], ["N", 0.1667, 0.1667, 0.3791], ["N", 0.3333, 0.5, 0.3791], ["N", 0.5, 0.8333, 0.3791], ["N", 0.5, 0.3333, 0.3791], ["N", 0.6667, 0.6667, 0.3791], ["N", 0.8333, 1.0, 0.3791], ["N", 0.6667, 0.1667, 0.3791], ["N", 0.8333, 0.5, 0.3791], ["N", 0.0, 0.8333, 0.3791], ["N", 1.0, 0.3333, 0.3791], ["H", 0.3333, 1.0, 0.3564], ["H", 0.1667, 0.1667, 0.3564], ["H", 0.3333, 0.5, 0.3564], ["H", 0.5, 0.8333, 0.3564], ["H", 0.6667, 0.6667, 0.3564], ["H", 0.6667, 0.1667, 0.3564], ["H", 0.8333, 0.5, 0.3564], ["H", 0.0, 0.8333, 0.3564], ["H", 1.0, 0.3333, 0.3564], ["Ga", 0.0021, 0.4985, 0.9979], ["Ga", 0.1725, 0.8348, 0.9959], ["Ga", 0.0017, 0.9996, 0.0089], ["Ga", 0.1689, 0.334, 0.9999], ["Ga", 0.3324, 0.6666, 0.9998], ["Ga", 0.3369, 0.1663, 0.9992], ["Ga", 0.5046, 0.508, 0.999], ["Ga", 0.6652, 0.8312, 0.9966], ["Ga", 0.5009, 0.9997, 0.9991], ["Ga", 0.6683, 0.3335, 0.0085], ["Ga", 0.8328, 0.6656, 0.9975], ["Ga", 0.8376, 0.164, 0.0023], ["N", 0.1654, 0.6665, 0.0136], ["N", 0.3359, 0.0007, 0.0139], ["N", 0.1697, 0.1686, 0.0148], ["N", 0.3337, 0.4996, 0.0142], ["N", 0.5005, 0.8333, 0.0138], ["N", 0.5019, 0.3375, 0.0143], ["N", 0.6689, 0.6694, 0.0142], ["N", 0.8315, 0.9949, 0.0156], ["N", 0.6705, 0.1664, 0.0151], ["N", 0.8375, 0.5, 0.0146], ["N", 0.005, 0.833, 0.0137], ["N", 0.0032, 0.3332, 0.0145], ["Ga", 0.1668, 0.6671, 0.0568], ["Ga", 0.3331, 0.999, 0.057], ["Ga", 0.1688, 0.1691, 0.0586], ["Ga", 0.3336, 0.5007, 0.0574], ["Ga", 0.5001, 0.8329, 0.057], ["Ga", 0.4984, 0.3346, 0.0583], ["Ga", 0.667, 0.6676, 0.057], ["Ga", 0.8306, 0.998, 0.0589], ["Ga", 0.6664, 0.1645, 0.0588], ["Ga", 0.8364, 0.5023, 0.0582], ["Ga", 0.0012, 0.8307, 0.0577], ["Ga", 0.0012, 0.3346, 0.0576], ["N", 0.0, 0.5, 0.0721], ["N", 0.1667, 0.8333, 0.0721], ["N", 0.0, 0.0, 0.0721], ["N", 0.1667, 0.3333, 0.0721], ["N", 0.3333, 0.6667, 0.0721], ["N", 0.3333, 0.1667, 0.0721], ["N", 0.5, 0.5, 0.0721], ["N", 0.6667, 0.8333, 0.0721], ["N", 0.5, 0.0, 0.0721], ["N", 0.6667, 0.3333, 0.0721], ["N", 0.8333, 0.6667, 0.0721], ["N", 0.8333, 0.1667, 0.0721], ["Ga", 0.0, 0.5, 0.1156], ["Ga", 0.1667, 0.8333, 0.1156], ["Ga", 0.0, 0.0, 0.1156], ["Ga", 0.1667, 0.3333, 0.1156], ["Ga", 0.3333, 0.6667, 0.1156], ["Ga", 0.3333, 0.1667, 0.1156], ["Ga", 0.5, 0.5, 0.1156], ["Ga", 0.6667, 0.8333, 0.1156], ["Ga", 0.5, 0.0, 0.1156], ["Ga", 0.6667, 0.3333, 0.1156], ["Ga", 0.8333, 0.6667, 0.1156], ["Ga", 0.8333, 0.1667, 0.1156], ["N", 0.1667, 0.6667, 0.1299], ["N", 0.3333, 1.0, 0.1299], ["N", 0.1667, 0.1667, 0.1299], ["N", 0.3333, 0.5, 0.1299], ["N", 0.5, 0.8333, 0.1299], ["N", 0.5, 0.3333, 0.1299], ["N", 0.6667, 0.6667, 0.1299], ["N", 0.8333, 1.0, 0.1299], ["N", 0.6667, 0.1667, 0.1299], ["N", 0.8333, 0.5, 0.1299], ["N", 0.0, 0.8333, 0.1299], ["N", 1.0, 0.3333, 0.1299], ["Ga", 0.1667, 0.6667, 0.1734], ["Ga", 0.3333, 1.0, 0.1734], ["Ga", 0.1667, 0.1667, 0.1734], ["Ga", 0.3333, 0.5, 0.1734], ["Ga", 0.5, 0.8333, 0.1734], ["Ga", 0.5, 0.3333, 0.1734], ["Ga", 0.6667, 0.6667, 0.1734], ["Ga", 0.8333, 1.0, 0.1734], ["Ga", 0.6667, 0.1667, 0.1734], ["Ga", 0.8333, 0.5, 0.1734], ["Ga", 0.0, 0.8333, 0.1734], ["Ga", 1.0, 0.3333, 0.1734], ["N", 0.0, 0.5, 0.1877], ["N", 0.1667, 0.8333, 0.1877], ["N", 0.0, 0.0, 0.1877], ["N", 0.1667, 0.3333, 0.1877], ["N", 0.3333, 0.6667, 0.1877], ["N", 0.3333, 0.1667, 0.1877], ["N", 0.5, 0.5, 0.1877], ["N", 0.6667, 0.8333, 0.1877], ["N", 0.5, 0.0, 0.1877], ["N", 0.6667, 0.3333, 0.1877], ["N", 0.8333, 0.6667, 0.1877], ["N", 0.8333, 0.1667, 0.1877], ["Ga", 0.0, 0.5, 0.2313], ["Ga", 0.1667, 0.8333, 0.2313], ["Ga", 0.0, 0.0, 0.2313], ["Ga", 0.1667, 0.3333, 0.2313], ["Ga", 0.3333, 0.6667, 0.2313], ["Ga", 0.3333, 0.1667, 0.2313], ["Ga", 0.5, 0.5, 0.2313], ["Ga", 0.6667, 0.8333, 0.2313], ["Ga", 0.5, 0.0, 0.2313], ["Ga", 0.6667, 0.3333, 0.2313], ["Ga", 0.8333, 0.6667, 0.2313], ["Ga", 0.8333, 0.1667, 0.2313], ["N", 0.1667, 0.6667, 0.2455], ["N", 0.3333, 1.0, 0.2455], ["N", 0.1667, 0.1667, 0.2455], ["N", 0.3333, 0.5, 0.2455], ["N", 0.5, 0.8333, 0.2455], ["N", 0.5, 0.3333, 0.2455], ["N", 0.6667, 0.6667, 0.2455], ["N", 0.8333, 1.0, 0.2455], ["N", 0.6667, 0.1667, 0.2455], ["N", 0.8333, 0.5, 0.2455], ["N", 0.0, 0.8333, 0.2455], ["N", 1.0, 0.3333, 0.2455], ["H", 0.3333, 1.0, 0.2682], ["H", 0.1667, 0.1667, 0.2682], ["H", 0.3333, 0.5, 0.2682], ["H", 0.5, 0.8333, 0.2682], ["H", 0.6667, 0.6667, 0.2682], ["H", 0.6667, 0.1667, 0.2682], ["H", 0.8333, 0.5, 0.2682], ["H", 0.0, 0.8333, 0.2682], ["H", 1.0, 0.3333, 0.2682], ["Zr", 0.3408, 0.3425, 0.9363], ["Zr", 0.6024, 0.581, 0.7495], ["O", 0.004, 0.564, 0.7223], ["O", 0.2993, 0.6459, 0.6644], ["Zr", 0.267, 0.0229, 0.927], ["O", 0.4801, 0.5229, 0.6647], ["O", 0.1467, 0.4517, 0.7753], ["O", 0.8294, 0.1612, 0.8446], ["Zr", 0.9859, 0.3038, 0.9353], ["Zr", 0.4651, 0.6832, 0.6921], ["Zr", 0.4603, 0.2279, 0.8743], ["O", 0.6484, 0.2724, 0.783], ["Zr", 0.9336, 0.3475, 0.7501], ["Tb", 0.2664, 0.9223, 0.8164], ["Zr", 0.7822, 0.455, 0.8085], ["N", 0.6629, 0.8444, 0.9548], ["N", 0.6069, 0.7167, 0.7771], ["O", 0.2987, 0.68, 0.9021], ["Zr", 0.9875, 0.167, 0.6885], ["O", 0.0667, 0.3072, 0.7251], ["O", 0.3653, 0.1998, 0.6622], ["O", 0.979, 0.5949, 0.9015], ["N", 0.075, 0.9354, 0.9046], ["N", 0.5737, 0.8786, 0.9016], ["Tb", 0.7325, 0.9398, 0.7563], ["O", 0.4517, 0.5378, 0.9008], ["N", 0.8305, 0.6558, 0.9574], ["N", 0.3631, 0.7641, 0.7171], ["O", 0.8022, 0.6411, 0.6631], ["N", 0.9996, 0.4786, 0.9557], ["O", 0.487, 0.5201, 0.9583], ["O", 0.6076, 0.717, 0.8446], ["Zr", 0.1694, 0.6869, 0.6947], ["O", 0.5078, 0.0217, 0.666], ["O", 0.7766, 0.5975, 0.8396], ["O", 0.3922, 0.5085, 0.721], ["N", 0.8502, 0.1886, 0.6639], ["N", 0.426, 0.0538, 0.8981], ["O", 0.0693, 0.3555, 0.8942], ["Zr", 0.8033, 0.7939, 0.6875], ["O", 0.991, 0.5354, 0.6663], ["Zr", 0.1514, 0.0303, 0.7543], ["Tb", 0.4813, 0.7579, 0.8092], ["Tb", 0.8065, 0.7762, 0.8073], ["N", 0.1567, 0.1917, 0.7815], ["N", 0.9556, 0.9519, 0.8467], ["O", 0.8175, 0.6537, 0.7202], ["Zr", 0.4041, 0.8787, 0.8779], ["N", 0.4409, 0.3895, 0.7735], ["O", 0.7904, 0.2561, 0.9176], ["Zr", 0.6771, 0.0312, 0.9334], ["Zr", 0.1188, 0.5871, 0.805], ["O", 0.6769, 0.2837, 0.8396], ["N", 0.1687, 0.8571, 0.7309], ["Zr", 0.3704, 0.8953, 0.7495], ["O", 0.6461, 0.8087, 0.6644], ["O", 0.746, 0.9526, 0.8094], ["O", 0.3436, 0.1266, 0.8383], ["Zr", 0.6858, 0.1497, 0.6903], ["Zr", 0.3276, 0.2621, 0.8104], ["Tb", 0.7366, 0.9344, 0.8632], ["Zr", 0.2411, 0.361, 0.7529], ["O", 0.8488, 0.185, 0.779], ["O", 0.6314, 0.4046, 0.8929], ["O", 0.6894, 0.3285, 0.666], ["O", 0.7739, 0.7175, 0.8942], ["N", 0.1911, 0.8392, 0.9541], ["O", 0.1807, 0.8311, 0.6651], ["Zr", 0.618, 0.5681, 0.8691], ["O", 0.5597, 0.3891, 0.7157], ["N", 0.0452, 0.76, 0.7997], ["N", 0.3371, 0.08, 0.7766], ["N", 0.9658, 0.9773, 0.6714], ["O", 0.1624, 0.2524, 0.8424], ["O", 0.1758, 0.3071, 0.6672], ["Zr", 0.9694, 0.6887, 0.7568], ["O", 0.3218, 0.6603, 0.9588], ["N", 0.5104, 0.9509, 0.838], ["O", 0.9293, 0.9043, 0.7635], ["Tb", 0.3149, 0.0225, 0.6901], ["N", 0.2929, 0.224, 0.8981], ["Zr", 0.6635, 0.1105, 0.8113], ["O", 0.859, 0.1404, 0.9625], ["Tb", 0.7976, 0.4838, 0.9298], ["O", 0.2772, 0.5837, 0.8306], ["N", 0.3376, 0.1852, 0.9584], ["O", 0.8893, 0.0533, 0.9045], ["Tb", 0.8642, 0.8425, 0.9322], ["O", 0.4875, 0.0841, 0.7236], ["Tb", 0.9768, 0.1331, 0.8127], ["Zr", 0.8194, 0.4934, 0.6933], ["O", 0.5569, 0.968, 0.7748], ["O", 0.2074, 0.8123, 0.8595], ["Tb", 0.2698, 0.4546, 0.8673], ["O", 0.9615, 0.4982, 0.8363], ["N", 0.9387, 0.4982, 0.7775], ["O", 0.7583, 0.5851, 0.7772], ["O", 0.2946, 0.7665, 0.7872], ["Tb", 0.9876, 0.7547, 0.8669], ["Zr", 0.1496, 0.6614, 0.9324], ["Zr", 0.3808, 0.3465, 0.691], ["O", 0.7958, 0.0762, 0.7161], ["Tb", 0.8595, 0.3379, 0.8705], ["O", 0.4497, 0.4039, 0.8464], ["Zr", 0.0684, 0.0897, 0.8807], ["Zr", 0.4997, 0.2456, 0.7524], ["N", 0.2594, 0.186, 0.7225], ["Zr", 0.481, 0.6978, 0.9298], ["O", 0.5388, 0.0343, 0.9598], ["O", 0.1656, 0.3236, 0.9576], ["O", 0.776, 0.3199, 0.7203], ["O", 0.6487, 0.7578, 0.7188]]}, "definitions": "The barrier for holes is the channel's valence edge less the insulator's, and that for electrons is the insulator's conduction edge less the channel's. By our own rule, the glass's valence edge passes over one filled level for every 20 anions, which in oxides usually puts it 0.2 to 0.7 eV under the highest, and with nitrogen can put it further. Its conduction edge passes over up to as many empty levels that are spread over fewer than ten atoms.", "run_times": ["r²SCAN and HSE06 on the channel's crystal in our DFT code (4 atoms): 11 s on 16 vCPUs (Intel Xeon).", "melt, quench and vibrations of the glass with PET-MAD, 6 runs (104 atoms): 950 to 2,452 s each on 4 vCPUs (AMD EPYC, Intel Xeon).", "r²SCAN relaxation of the glass in our DFT code, 6 runs (104 atoms): 318 to 1,176 s each on 16 vCPUs (Intel Xeon).", "levels of the glass in our DFT code, once with HSE06 and twice with dielectric-dependent PBE0, 6 runs (104 atoms): 382 to 788 s each on 16 vCPUs (Intel Xeon).", "melt and quench of the insulator on the channel with PET-MAD, 10 runs (280 atoms): 781 to 2,419 s each on 16 vCPUs (AMD EPYC, Intel Xeon).", "r²SCAN relaxation of the stack in our DFT code, 10 runs (370 atoms): 454 to 1,360 s each on 16 vCPUs (Intel Xeon)."]}